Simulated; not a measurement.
{"series": "The hops that limit the travel of guests with a vacancy of Ir in fcc Ir", "what_changes": "the guest", "about": "These values are gathered from the members' own records, and the series may have further members that aren't given here. A pair of members is compared in the methods that have both. The methods disagree on it if two put it in opposite orders, each by more than any stated margin, and it's otherwise too close to tell if one is within that margin. Signs are counted likewise. A percentage is null where the mean size is within the margin. Agreement between methods doesn't show that they're right.", "quantities": [{"quantity": "the migration volume, in Å³", "methods_and_checks": ["Plane-wave PAW DFT, from supercells' stresses, with each method on its own lattice. This kind missed its check against measurements. The main methods missed five measured migration volumes, all small and four of them in metals, by 93% of their mean size on average, and one in its sign. PBEsol came within 15% on average of ten activation volumes of diffusion in Cu, Ag, Au and Al, but those are mostly the vacancy's formation. Five interstitials' anisotropies at rest in bcc metals came within 4% on average, though four were measured only as one range. No compound or saddle's anisotropy was checked. The k-mesh suits the barrier and the migration volume, in which its error mostly cancels, but is coarse for each state's own relaxation volume and dipole. "], "members": [{"member": "Ag on a site of Ir paired with a vacancy of Ir", "note": "The atom that moves most is Ir.", "PBEsol": 3.3, "RPBE": 3.6}, {"member": "Al on a site of Ir paired with a vacancy of Ir", "note": "The atom that moves most is Ir.", "PBEsol": 2.2, "r²SCAN": 2.4, "RPBE": 2.5}, {"member": "Au on a site of Ir paired with a vacancy of Ir", "note": "The atom that moves most is Ir.", "PBEsol": 3.3, "r²SCAN": 3.6, "RPBE": 3.7}, {"member": "Co on a site of Ir paired with a vacancy of Ir", "note": "The atom that moves most is Ir.", "PBEsol": 2.3, "r²SCAN": 2.4, "RPBE": 2.6}, {"member": "Cr on a site of Ir paired with a vacancy of Ir", "note": "The atom that moves most is Ir.", "PBEsol": 3.0, "r²SCAN": 2.9, "RPBE": 3.0}, {"member": "Cu on a site of Ir paired with a vacancy of Ir", "note": "The atom that moves most is Ir.", "PBEsol": 2.1, "r²SCAN": 2.3, "RPBE": 2.3}, {"member": "Ga on a site of Ir paired with a vacancy of Ir", "note": "The atom that moves most is Ir.", "PBEsol": 2.2, "r²SCAN": 2.5, "RPBE": 2.5}, {"member": "Ge on a site of Ir paired with a vacancy of Ir", "note": "The atom that moves most is Ir.", "PBEsol": 2.5, "r²SCAN": 2.8, "RPBE": 2.8}, {"member": "In on a site of Ir paired with a vacancy of Ir", "note": "The atom that moves most is Ir.", "PBEsol": 3.3, "RPBE": 3.6}, {"member": "Mg on a site of Ir paired with a vacancy of Ir", "note": "The atom that moves most is Ir.", "PBEsol": 3.2}, {"member": "Mn on a site of Ir paired with a vacancy of Ir", "note": "The atom that moves most is Ir.", "PBEsol": 2.1, "r²SCAN": 2.3, "RPBE": 2.4}, {"member": "Mo on a site of Ir paired with a vacancy of Ir", "note": "The atom that moves most is Mo.", "PBEsol": 2.9, "r²SCAN": 3.3, "RPBE": 3.2}, {"member": "Nb on a site of Ir paired with a vacancy of Ir", "note": "The atom that moves most is Ir.", "PBEsol": 3.2, "RPBE": 3.6}, {"member": "Pd on a site of Ir paired with a vacancy of Ir", "note": "The atom that moves most is Ir.", "PBEsol": 3.3, "r²SCAN": 3.6, "RPBE": 3.7}, {"member": "Pt on a site of Ir paired with a vacancy of Ir", "note": "The atom that moves most is Ir.", "r²SCAN": 3.6, "RPBE": 3.7}, {"member": "Re on a site of Ir paired with a vacancy of Ir", "note": "The atom that moves most is Re.", "r²SCAN": 3.9, "RPBE": 3.9}, {"member": "Ru on a site of Ir paired with a vacancy of Ir", "note": "The atom that moves most is Ru.", "PBEsol": 3.3, "r²SCAN": 4.2, "RPBE": 3.9}, {"member": "Si on a site of Ir paired with a vacancy of Ir", "note": "The atom that moves most is Ir.", "PBEsol": 2.6, "r²SCAN": 3.0, "RPBE": 3.0}, {"member": "Sn on a site of Ir paired with a vacancy of Ir", "note": "The atom that moves most is Ir."}, {"member": "Ta on a site of Ir paired with a vacancy of Ir", "note": "The atom that moves most is Ir.", "PBEsol": 3.2}, {"member": "Ti on a site of Ir paired with a vacancy of Ir", "note": "The atom that moves most is Ir.", "PBEsol": 3.3, "RPBE": 3.6}, {"member": "Zn on a site of Ir paired with a vacancy of Ir", "note": "The atom that moves most is Ir.", "PBEsol": 2.1, "r²SCAN": 2.3, "RPBE": 2.4}, {"member": "a vacancy of Ir", "note": "The hop is a nearest neighbour's into the vacancy, and no other path was searched.", "PBEsol": 3.3, "RPBE": 3.6}, {"member": "vanadium on a site of Ir paired with a vacancy of Ir", "note": "The atom that moves most is Ir.", "PBEsol": 3.0, "r²SCAN": 3.2, "RPBE": 3.3}]}]}